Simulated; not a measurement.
{"formula": "MnW3(PO4)6", "space_group": "R3", "property": "orbital make-up of the electronic states", "method": {"name": "r²SCAN+U (U = 1.7 eV on Mn and 3 eV on W), with Löwdin's projections of the states", "program": "our DFT code", "known_error": "In our tests on eleven compounds of Cr to Ni, VASP's U, which acts on other orbitals than our DFT code's, gave the d states 1 to 9 points more of the valence edge, in one made the lowest empty state another band's, and moved the d states' centre up by up to 0.4 eV and the anion's p down by up to 0.6 in the five where those were compared, while another choice of orbitals often changes a share by 10 to 60% of itself."}, "notes": ["Our DFT code projects the states on free atoms' orbitals, made orthogonal by Löwdin's method, and our own script averages over energy, so counts and shares are approximate.", "A shell's centre is the mean energy of the middle 80% of its filled states, over all its element's atoms, and its marks are the means around their 10% and 90% points. Its count includes its share of the bonds, so a formally empty shell has one too.", "What a shell has below the lowest energy that is counted, as in the 2s bands of N, O and F, is left out, so its count can be short.", "Energies are from the valence-band top, and states are counted down to −12 eV. A shell may have gaps between its marks, so its centre is a mean and needn't be a level. Weight in a distant band can pull a mark far out, and the centre too.", "The U lowers the filled states of the shell that it acts on and raises the empty ones, so these figures depend on its size.", "The shares of the highest filled and the lowest empty state are means over any states that are degenerate with them. Those within 0.3 eV can differ, since a flatter band nearby can outweigh that state.", "The rest of the states lies in shells that aren't named, such as most elements' outer s, or in no orbital, as between the atoms. Most metals' empty p shells aren't projected on, so their neighbours' counts and shares take in part of that weight.", "These states are calculated without spin–orbit coupling, which would split W 5d.", "The remaining notes are on the crystal's structure and ground state.", "The gap in r²SCAN+U may be too narrow, but a U on Mo or W can also open a gap in a crystal that is really a metal.", "The magnetic orders were compared without spin–orbit coupling, which is strong on W, and can change which is lowest.", "r²SCAN+U can choose the wrong magnetic order, or give one to a crystal that really has none."], "caution": "The crystal's structure or ground state is in some doubt; see the notes after the results.", "structure": {"cell": {"a": 8.628, "c": 21.889}, "sites": [["Mn", "3a", 0, 0, -0.0012], ["W", "3a", 0, 0, 0.2185], ["W", "3a", 0, 0, 0.5023], ["W", "3a", 0, 0, 0.7174], ["P", "9b", 0.0474, 0.385, 0.7758], ["P", "9b", 0.0548, 0.6731, 0.2778], ["O", "9b", -0.0277, 0.8114, 0.554], ["O", "9b", 0.0511, 0.2091, 0.7673], ["O", "9b", 0.0124, 0.8257, 0.2712], ["O", "9b", 0.0698, 0.227, 0.0568], ["O", "9b", 0.1488, 0.4684, 0.8361], ["O", "9b", 0.1426, 0.4898, 0.1223], ["O", "9b", 0.1754, 0.7401, 0.6127], ["O", "9b", 0.1787, 0.7218, 0.3344]], "relaxed_in": "r²SCAN+U (U = 1.7 eV on Mn and 3 eV on W)", "starting_structure": "a calculated one from the Materials Project"}, "values": {"filled_shells": {"Mn 3d": {"electrons_per_atom": 5.1, "centre_eV": -1.71, "lower_mark_eV": -5.1, "upper_mark_eV": 0.0}, "W 5d": {"electrons_per_atom": 3.2, "centre_eV": -6.62, "lower_mark_eV": -10.8, "upper_mark_eV": -1.6}, "P 3p": {"electrons_per_atom": 1.0, "centre_eV": -7.24, "lower_mark_eV": -9.9, "upper_mark_eV": -3.7}, "O 2p": {"electrons_per_atom": 5.0, "centre_eV": -5.14, "lower_mark_eV": -9.2, "upper_mark_eV": -2.6}}, "shares_within_0.3_eV_of_the_valence_band_top_percent": {"Mn 3d": 64, "O 2p": 23, "W 5d": 4, "P 3p": 2, "the rest": 7}, "shares_within_0.3_eV_of_the_conduction_band_bottom_percent": {"W 5d": 64, "O 2p": 26, "P 3p": 4, "Mn 3d": 1, "the rest": 5}, "shares_of_the_highest_filled_state_percent": {"Mn 3d": 65, "O 2p": 25, "W 5d": 2, "P 3p": 1, "the rest": 7}, "shares_of_the_lowest_empty_state_percent": {"W 5d": 67, "O 2p": 22, "P 3p": 5, "Mn 3d": 1, "the rest": 6}, "other_spins_edge_below_the_valence_band_top_eV": 2.12, "other_spins_edge_above_the_conduction_band_bottom_eV": 0.33, "top_and_bottom_have_opposite_spins": false}, "ground_state": {"method": "r²SCAN+U", "program": "our DFT code", "energy_above_hull_meV_per_atom": 16, "magnetic_order": "ferromagnetic", "kind_of_order_is_decided_in_this_method": false}, "notes_on_the_results": {"notes": ["The remaining notes are on the crystal's structure and ground state.", "The magnetic order is undecided, since the lowest states are too close to rank with confidence.", "The gap depends on the order: in r²SCAN+U and on the same k-points, another state, with opposed spins and no net moment, has a gap that is 0.12 eV wider.", "The electrons with a U may settle in several states, and this is the lowest that a search found in this cell."]}, "run_times": {"this_property": ["Our DFT code, r²SCAN+U single point with density of states (34 atoms, 4×4×4 k-mesh, 8×8×8 k-mesh for the density of states, spin-polarised): 3.3 min on 16 vCPUs (AMD EPYC)."]}}